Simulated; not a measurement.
{"formula": "C11H10ClCuN3O2", "space_group": "P-1", "property": "orbital make-up of the electronic states", "method": {"name": "r²SCAN+rVV10, with Löwdin's projections of the states", "program": "our DFT code", "known_error": "In our tests on 61 crystals, our DFT code and VASP agreed within 0.05 eV on a centre and 1 point on a share nine times in ten, but another choice of orbitals often changes a share by 10 to 60% of itself, and typically moves a centre by 0.1 eV, or by 0.3 for an early metal's d and 0.7 for a metal's p."}, "notes": ["Our DFT code projects the states on free atoms' orbitals, made orthogonal by Löwdin's method, and our own script averages over energy, so counts and shares are approximate.", "A shell's centre is the mean energy of the middle 80% of its filled states, over all its element's atoms, and its marks are the means around their 10% and 90% points. Its count includes its share of the bonds, so a formally empty shell has one too.", "What a shell has below the lowest energy that is counted, as in the 2s bands of N, O and F, is left out, so its count can be short.", "Energies are from the valence-band top, and states are counted down to −12 eV. A shell may have gaps between its marks, so its centre is a mean and needn't be a level. Weight in a distant band can pull a mark far out, and the centre too.", "The shares of the highest filled and the lowest empty state are means over any states that are degenerate with them. Those within 0.3 eV can differ, since a flatter band nearby can outweigh that state.", "The rest of the states lies in shells that aren't named, such as most elements' outer s, or in no orbital, as between the atoms. Most metals' empty p shells aren't projected on, so their neighbours' counts and shares take in part of that weight.", "The remaining notes are on the crystal's structure and ground state.", "r²SCAN binds monovalent Cu in oxides too weakly against divalent Cu and the metal, by about 0.1 eV for each Cu atom in our test against measurement. So it makes Cu₂O unstable against CuO and Cu, though the real one is stable. r²SCAN binds monovalent Cu in halides too weakly against divalent Cu and the metal, by 0.3 to 0.5 eV for each Cu atom in our tests against measurement. So it makes the real CuCl, CuBr and CuI unstable, and halides with less Cu too stable.", "Without a U, the gap in r²SCAN+rVV10 of a compound with moments on an open d shell can be several times too narrow.", "r²SCAN+rVV10 can choose the wrong magnetic order, or give one to a crystal that really has none."], "caution": "The crystal's structure or ground state is in some doubt; see the notes after the results.", "values": {"filled_shells": {"Cu 3d": {"electrons_per_atom": 9.3, "centre_eV": -2.35, "lower_mark_eV": -4.5, "upper_mark_eV": -0.7}, "C 2p": {"electrons_per_atom": 2.6, "centre_eV": -5.36, "lower_mark_eV": -9.3, "upper_mark_eV": -1.7}, "O 2p": {"electrons_per_atom": 4.7, "centre_eV": -4.17, "lower_mark_eV": -7.8, "upper_mark_eV": -1.5}, "N 2p": {"electrons_per_atom": 3.4, "centre_eV": -5.44, "lower_mark_eV": -9.6, "upper_mark_eV": -1.3}, "H 1s": {"electrons_per_atom": 0.6, "centre_eV": -6.32, "lower_mark_eV": -9.9, "upper_mark_eV": -3.4}, "Cl 3p": {"electrons_per_atom": 5.7, "centre_eV": -1.38, "lower_mark_eV": -2.8, "upper_mark_eV": -0.6}}, "shares_within_0.3_eV_of_the_valence_band_top_percent": {"C 2p": 26, "Cu 3d": 26, "Cl 3p": 22, "N 2p": 20, "O 2p": 3, "the rest": 2}, "shares_within_0.3_eV_of_the_conduction_band_bottom_percent": {"Cu 3d": 59, "O 2p": 16, "N 2p": 14, "C 2p": 3, "H 1s": 1, "the rest": 8}, "shares_of_the_highest_filled_state_percent": {"C 2p": 26, "Cu 3d": 26, "N 2p": 21, "Cl 3p": 20, "O 2p": 4, "the rest": 2}, "shares_of_the_lowest_empty_state_percent": {"Cu 3d": 60, "O 2p": 15, "N 2p": 14, "C 2p": 2, "H 1s": 1, "the rest": 8}, "other_spins_edge_below_the_valence_band_top_eV": 0.17, "other_spins_edge_above_the_conduction_band_bottom_eV": 1.55, "top_and_bottom_have_opposite_spins": false}, "structure": {"cell": {"a": 6.991, "b": 8.94, "c": 9.655, "alpha": 72.07, "beta": 82.18, "gamma": 74.12}, "sites": [["Cu", "2i", 0.1464, 0.1932, 0.2803], ["C", "2i", 0.0105, 0.2875, 0.538], ["C", "2i", 0.0132, 0.7147, 0.3178], ["C", "2i", 0.0825, 0.1451, 0.7845], ["C", "2i", 0.0936, 0.6385, 0.8917], ["C", "2i", 0.1979, 0.0161, 0.7384], ["C", "2i", 0.2165, 0.0274, 0.5889], ["C", "2i", 0.356, 0.9343, 0.1653], ["C", "2i", 0.3766, 0.8639, 0.4157], ["C", "2i", 0.4595, 0.3303, 0.7143], ["C", "2i", 0.4692, 0.7849, 0.1569], ["C", "2i", 0.4949, 0.709, 0.4151], ["O", "2i", 0.0445, 0.2513, 0.075], ["O", "2i", 0.1016, 0.6223, 0.7652], ["N", "2i", 0.1228, 0.1614, 0.4908], ["N", "2i", 0.3093, 0.9748, 0.2919], ["N", "2i", 0.3346, 0.8963, 0.5479], ["H", "2i", 0.0609, 0.6085, 0.5467], ["H", "2i", 0.0658, 0.1404, 0.8988], ["H", "2i", 0.1056, 0.6108, 0.2853], ["H", "2i", 0.2038, 0.5584, 0.9704], ["H", "2i", 0.277, 0.9056, 0.8132], ["H", "2i", 0.2974, 0.0294, 0.0698], ["H", "2i", 0.3678, 0.4485, 0.7175], ["H", "2i", 0.4065, 0.805, 0.6326], ["H", "2i", 0.4516, 0.375, 0.4821], ["H", "2i", 0.5016, 0.7573, 0.0531], ["Cl", "2i", 0.3958, 0.3556, 0.2021]], "relaxed_in": "r²SCAN+rVV10", "starting_structure": "a measured one from the Crystallography Open Database"}, "ground_state": {"method": "r²SCAN+rVV10", "program": "our DFT code", "energy_above_hull_meV_per_atom": 224, "magnetic_order": "ferromagnetic", "kind_of_order_is_decided_in_this_method": false}, "notes_on_the_results": {"notes": ["The remaining notes are on the crystal's structure and ground state.", "Its volume ends 7% smaller than in the measured structure from which it began. The calculation leaves out thermal and zero-point expansion.", "The magnetic order is undecided, since the lowest states are too close to rank with confidence.", "The gap depends on the order: in r²SCAN+rVV10 and on the same k-points, another state, with opposed spins and no net moment, has a gap that is 0.07 eV wider."]}, "run_times": {"this_property": ["Our DFT code, r²SCAN+rVV10 single point with density of states (56 atoms, 36 k-points, 378-point k-mesh for the density of states, spin-polarised): 8.6 min on 16 vCPUs (AMD EPYC)."]}}